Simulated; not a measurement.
{"formula": "Ag6GeF12", "space_group": "R-3", "property": "Bader charges", "method": {"name": "r²SCAN, with Bader's analysis of the density", "program": "our DFT code", "known_error": "In our tests on over 100 crystals, our DFT code's and VASP's mean charges of an element differed by 0.01 e in the median, and by about 0.3 e at most, in perchlorates, where our DFT code's match a calculation with all the electrons."}, "notes": ["Sites are numbered by element in the order of the structure's list, and are given only where an element's atoms differ by 0.05 e or more.", "A Bader charge is not an oxidation state: in a salt it's usually smaller, and in an alloy it also counts how the atoms share the space.", "Our own script averages the atoms' charges, and gives any maximum of the density on a bond between two like atoms of a non-metal or metalloid to those atoms.", "Electrons between the atoms, as in an electride, count as an atom's unless the density has a maximum there.", "The remaining notes are on the crystal's structure and ground state.", "Without a U, r²SCAN can turn an insulating oxide or halide with moments into a metal.", "r²SCAN can give a metal moments that are too large, or that the real one lacks, and can choose the wrong order."], "caution": "The crystal's structure or ground state is in some doubt; see the notes after the results.", "values": {"mean_charges_e": {"Ag": 0.98, "Ge": 2.78, "F": -0.72}, "charges_of_unlike_sites_e": {"F1": -0.69, "F2": -0.75}, "mean_basin_volumes_Å3": {"Ag": 18.4, "Ge": 5.5, "F": 13.5}}, "structure": {"cell": {"a": 9.981, "c": 9.678}, "sites": [["Ag", "18f", 0.0423, 0.2475, 0.6513], ["Ge", "3a", 0, 0, 0], ["F", "18f", 0.0229, 0.2333, 0.3988], ["F", "18f", 0.06, 0.1701, 0.8939]], "relaxed_in": "r²SCAN", "starting_structure": "a calculated one from the Open Quantum Materials Database"}, "ground_state": {"method": "r²SCAN", "program": "our DFT code", "energy_above_hull_meV_per_atom": 4, "magnetic_order": "ferromagnetic", "kind_of_order_is_decided_in_this_method": false}, "notes_on_the_results": {"notes": ["The remaining notes are on the crystal's structure and ground state.", "The magnetic order is undecided, since the lowest states are too close to rank with confidence.", "The ground state's Fermi level lies about 0.3 eV below a gap of about 1.5 eV, with 2 holes between them for every 19 atoms."]}, "run_times": {"this_property": ["Our DFT code, r²SCAN single point with Bader charges (19 atoms, 324 k-points, spin-polarised): 63 s on 16 vCPUs (AMD EPYC)."]}}